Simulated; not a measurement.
{"formula": "Ba2BiScO5", "space_group": "Cmc2_1", "property": "effective masses", "method": {"name": "r²SCAN without spin–orbit coupling or phonons, as the bare bands' conductivity masses, averaged over each edge's carriers at 300 K", "program": "The DFT code and BoltzTraP2 26.3.1"}, "notes": ["A carrier's mass is the harmonic mean over directions.", "The distance to the next band is the least at one k-point, among the states within 0.1 eV of the edge.", "Spin–orbit coupling on its heavy atoms can change the masses markedly.", "Coordinates of k are in the reciprocal axes of the conventional cell.", "The remaining notes are on the crystal's structure and ground state.", "With spin–orbit coupling a gap in r²SCAN is usually too narrow, so it needn't be nearer the real one than the gap without."], "caution": "Some of these results are doubtful; see the notes after them.", "structure": {"cell": {"a": 3.636, "b": 15.029, "c": 11.19}, "sites": [["Ba", "4a", 0, 0.1057, 0], ["Ba", "4a", 0, 0.1351, 0.3874], ["Bi", "4a", 0, 0.2118, 0.6801], ["Sc", "4a", 0, 0.4712, 0.2291], ["O", "4a", 0, 0.0655, 0.6557], ["O", "4a", 0, 0.286, 0.0397], ["O", "4a", 0, 0.3293, 0.3048], ["O", "4a", 0, 0.3995, 0.6796], ["O", "4a", 0, 0.4932, 0.8986]], "relaxed_in": "r²SCAN", "starting_structure": "a calculated one from the Alexandria database"}, "values": {"electron_mass_mₑ": 1.0, "electron_masses_by_direction_mₑ": {"along a": 0.42, "along b": 2.8, "along c": 4.0}, "electron_density_of_states_mass_mₑ": 2.0, "effective_density_of_conduction_states_at_300_K_per_cm3": 7.3e+19, "conduction_bottom_at": "Γ", "distance_to_the_next_conduction_band_eV": 0.0, "hole_mass_mₑ": 6.9, "hole_masses_by_direction_mₑ": {"along c": 6.1, "along a": 6.2, "along b": 9.4}, "hole_density_of_states_mass_mₑ": 11, "effective_density_of_valence_states_at_300_K_per_cm3": 9.7e+20, "valence_top_at": "zone-boundary point k = (0.5, 0.5, 0)", "distance_to_the_next_valence_band_eV": 0.0}, "ground_state": {"method": "r²SCAN", "program": "dft", "energy_above_hull_meV_per_atom": 99, "magnetic_order": "none"}, "notes_on_the_results": {"notes": ["With spin–orbit coupling the conduction bottom is at a point near k = (0, 0.17, 0.25), so the electrons' masses may differ from these.", "The remaining notes are on the crystal's structure and ground state.", "Without spin–orbit coupling, a wide gap in r²SCAN of an oxide of Bi is typically within about 10% of the measured edge of absorption."], "on_the_method": {"known_error": "We have no test on bands as narrow as its holes', whose masses depend strongly on the functional, and whose real carriers often hop as small polarons."}}, "run_times": {"this_property": ["r²SCAN single point with band energies, 6 runs (18 atoms, 40 k-points): from 12 s (bands at 48 k-points) to 43 s (bands at 265 k-points) on 16 vCPUs (AMD EPYC), summing to 2.7 min.", "r²SCAN single point with band energies (18 atoms, 40 k-points, bands at 2 k-points): 16 s on 4 vCPUs (AMD EPYC).", "BoltzTraP2, band interpolation and Boltzmann transport (18 atoms, 4 bands, 770 irreducible k-points): 19 s on 4 vCPUs (AMD EPYC).", "Together these used 45 vCPU-minutes."]}}